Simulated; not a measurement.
{"formula": "Sc6AgAl5", "space_group": "Cmmm", "property": "optical response and colour of a metal", "method": {"name": "r²SCAN", "program": "dft", "known_error": "In our tests on 21 metals, its reflectance near 633 nm missed the measured one by 4 percentage points in the median, but by 19 to 28 in copper, TiN and AuAl₂, and in an earlier test by 38 in VN."}, "notes": ["The spectrum is that of independent particles, without local fields or spin–orbit coupling. The free electrons' damping isn't calculated, but taken as 0.1 eV. The transitions between bands are smeared by 0.1 eV, and their lifetimes, which would smooth peaks and dips, are left out.", "A reflectance is a flat surface's at normal incidence, and the colour is that of its mirror reflection in daylight. They and ε are means over polarisations. The film is free-standing and has that mean ε, and the sunlight is AM1.5G. The sphere is far smaller than the wavelength, and a value for a range is a mean over photon energy.", "The lowest plasmon is taken as the first energy at which ε₁ rises through zero with an ε₂ under 2, or under 5 if that zero is sharp. The strongest peak of energy loss can lie far higher. Over 8 eV ε₁ often grazes zero, so the plasmon can be many eV wide, and another zero could have counted. Its energy hasn't been tested against measurement."], "structure": {"cell": {"a": 4.779, "b": 14.352, "c": 6.816}, "sites": [["Sc", "4k", 0, 0, 0.2506], ["Sc", "8n", 0, 0.3338, 0.25], ["Ag", "2b", 0.5, 0, 0], ["Al", "2c", 0.5, 0, 0.5], ["Al", "4i", 0, 0.1658, 0], ["Al", "4j", 0, 0.1674, 0.5]], "relaxed_in": "r²SCAN", "starting_structure": "a calculated one from the Alexandria database"}, "values": {"unscreened_plasma_energy_of_free_electrons_eV": 2.99, "least_unscreened_plasma_energy_over_polarisations_eV": 2.8, "polarisation_of_plasmon_and_onset": "along a", "lowest_plasmon_eV": 13.97, "interband_onset_eV": null, "reflectance_percent": {"450 nm": 52, "550 nm": 56, "633 nm": 59, "650 nm": 59}, "permittivity_at_633_nm": {"ε1": -1.9, "ε2": 25}, "interband_ε2": {"0.5 eV": 20, "0.75 eV": 16, "1 eV": 19, "1.25 eV": 27, "1.5 eV": 31, "2 eV": 24, "3 eV": 12, "5 eV": 6.5}, "plasmonic_quality_−ε1/ε2_at_633_nm": 0.07, "colour_CIELAB": {"L*": 80, "a*": 1, "b*": 5, "C*": 5}, "sunlight_absorbed_by_an_opaque_piece_percent": 45, "daylight_through_a_10_nm_film_percent": 22, "width_of_hyperbolic_range_eV": 0.0, "absorption_of_a_small_sphere_in_water_um2_per_um3": {"400 to 700 nm": 16, "700 to 1350 nm": 3.7}, "mean_interband_ε2_from_800_to_2500_nm": 22}, "ground_state": {"method": "r²SCAN", "program": "dft", "energy_above_hull_meV_per_atom": 9, "magnetic_order": "none"}, "notes_on_the_results": {"notes": ["The free electrons' plasma energy is 2.99 eV (3.2 along a, 2.8 along b and 3.0 along c). The plasmon is given for light polarised along a, where the crystal conducts best. That polarisation's ε₁ first rises through zero at 0.69 eV, but with an ε₂ of 14 that is too damped to count as a plasmon. The lowest zero that is sharp, or has little loss, is the plasmon at 13.97 eV.", "Up to 8 eV, the mean ε₂ of the transitions between bands has local peaks of 33 at 1.6 eV and 10 at 6.0 eV. For light polarised along a, the ε₂ of the transitions between bands is already over 1 at 0.3 eV, the lowest energy that is looked at, so no onset is given. A clear window, in which it stays under 1 just above the plasmon, is looked for only where the plasmon lies under 5 eV.", "Between 0.5 and 5 eV, a small sphere of it in water absorbs with its most prominent peak at 4.68 eV, where its cross-section for each volume is 65 μm² per μm³ and ε is −1.6 + 6.3i for the polarisation that absorbs most. The sphere's plasmon needs ε₁ near −3.5 and a small ε₂.", "From 4.78 eV to 4.99 eV, ε₁ is negative for one polarisation and positive for another, and that is the widest of several such stretches. But to count as hyperbolic it has to be larger in size than ε₂ in both, and no such range is 0.05 eV wide. Within that stretch it comes nearest at 4.92 eV, where ε is 0.04 + 6.7i along a, 0.28 + 6.9i along b and −0.34 + 5.9i along c."]}, "run_times": {"this_property": ["r²SCAN single point with independent-particle optics (12 atoms, 270 k-points, 135-point k-mesh for the optics, 149 bands, k·p interpolation between the k-points): 95 s on 4 vCPUs (AMD EPYC)."]}}